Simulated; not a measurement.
{"formula": "NaOsCl5", "space_group": "C2/c", "property": "magnetic ground state among collinear orders", "method": {"name": "r²SCAN+rVV10", "program": "dft", "known_error": "On insulators without a U in our tests, it told rightly whether a magnet has a net moment or is an antiferromagnet in 124 of 135, missed measured ordered moments by 0.4 μB on average, and gave an order to 9 of 22 that really have none. Its competing phases and elements may have used any of our builds. Put on one zero, their energies agreed within 0.13 meV per atom in nine of ten, but about one magnetic run in fifty ended in another state."}, "notes": ["The moments are spins alone, and a site's is that within a sphere whose radius is about 0.4 of its atom's shortest bond. That holds only a third to three quarters of a 4d or 5d ion's spin.", "A label such as Cl3 counts that element's sites, in the structure's order.", "The values with spin–orbit coupling rest on a further run, with no atom moved and the spins started along c. All the others leave it out.", "Without a U, the gap in r²SCAN+rVV10 of a compound with moments on an open d shell can be several times too narrow.", "The magnetic orders were compared without spin–orbit coupling, which is strong on Os, and can change which is lowest."], "caution": "Some of these results are doubtful; see the notes after them.", "structure": {"cell": {"a": 10.716, "b": 7.704, "c": 8.777, "beta": 110.66}, "sites": [["Na", "4e", 0, 0.5262, 0.25], ["Os", "4a", 0, 0, 0], ["Cl", "4e", 0, 0.8889, 0.25], ["Cl", "8f", 0.0814, 0.2798, 0.4797], ["Cl", "8f", 0.2127, 0.0985, 0.126]], "relaxed_in": "r²SCAN+rVV10", "starting_structure": "a calculated one from the Alexandria database"}, "values": {"magnetic_order": "antiferromagnetic", "kind_of_order_is_decided_in_this_method": true, "net_moment_μB_per_formula_unit": 0.0, "site_moments_μB": {"Os": [1.11, -1.11], "Cl3": [0.13, -0.13]}, "with_spin_orbit": {"sizes_of_spin_moments_μB": {"Os": 1.05}}, "without_it_on_the_same_k_points": {"sizes_of_spin_moments_μB": {"Os": 1.11}}, "list_of_orders": [{"order": "the ground state's order (spins opposed in all of the Os–Os pairs at 4.39 Å and all at 6.61 Å)", "energy_meV_per_magnetic_atom": -24}, {"order": "spins opposed in all of the Os–Os pairs at 4.39 Å and none at 6.61 Å", "energy_meV_per_magnetic_atom": -19.5}, {"order": "spins opposed in half of the Os–Os pairs at 4.39 Å and all at 6.61 Å", "energy_meV_per_magnetic_atom": -17.9}, {"order": "spins opposed in none of the Os–Os pairs at 4.39 Å and all at 6.61 Å", "energy_meV_per_magnetic_atom": -10.7}, {"order": "parallel spins", "energy_meV_per_magnetic_atom": 0}]}, "ground_state": {"method": "r²SCAN+rVV10", "program": "dft", "energy_above_hull_meV_per_atom": 80}, "notes_on_the_results": {"notes": ["By their coarse meshes of k-points, the list's energies can be several meV off.", "The crystal's relaxation moved far from the starting structure.", "The crystal's strongest bonds, judged by their lengths, formed layers before its relaxation, and now form a three-dimensional network.", "Spins are opposed in all of the Os–Os pairs at 4.39 Å. The spins form alternating (1 0 −1) layers, 3.9 Å apart.", "This is the lowest state found from 12 collinear starts. The list's distances and energies, per Os, are from rougher runs with fewer k-points, on the structure relaxed from parallel spins. With the two compared states relaxed and with the full k-points, this state lies 25 meV per Os below parallel spins. The list leaves out further states, from −10.3 up.", "By the formula's charges, its Os has four 5d electrons, and in an octahedron spin–orbit coupling usually leaves such an ion with no moment (J = 0). So the real crystal may well have no moments on Os, and no order of them. In our tests K₂OsBr₆ and Ba₂YIrO₆ kept their moments even with the coupling, though both are really non-magnetic (Warzanowski et al., doi:10.1103/PhysRevB.108.125120, 2023; and Hammerath et al., arXiv:1707.06027, 2017)."]}}